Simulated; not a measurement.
{"formula": "RbIn5S8", "space_group": "C2/m", "property": "point defect", "of": {"defect": "Sn on In's site", "site": ["In", "2d", 0, 0.5, 0.5]}, "method": {"name": "HSE06 supercell at one k-point, with the atoms held where r²SCAN left them after a search in PBEsol, and corrected for its size", "program": "VASP 6.6.1, with our DFT code for the band gap and the permittivities, and pydefect 0.10.1 for the correction"}, "notes": ["Only the nearest neighbours are listed, so longer bonds may be left out.", "The remaining notes are on the crystal's structure and ground state.", "The gap in r²SCAN is typically 20 to 30% too narrow, by our tests."], "caution": "Some of these results are doubtful; see the notes after them.", "values": {"host_band_gap_eV": 2.33, "stable_charges": null, "transition_levels": [{"charges": "+1/-1", "above_valence_band_eV": null, "below_conduction_band_eV": null}]}, "structure": {"cell": {"a": 19.122, "b": 3.883, "c": 9.346, "beta": 103.11}, "sites": [["Rb", "2a", 0, 0, 0], ["In", "2d", 0, 0.5, 0.5], ["In", "4i", 0.1484, 0, 0.4224], ["In", "4i", 0.2111, 0, 0.8389], ["S", "4i", 0.0837, 0, 0.6313], ["S", "4i", 0.2634, 0, 0.3469], ["S", "4i", 0.3345, 0, 0.0209], ["S", "4i", 0.4264, 0, 0.705]], "relaxed_in": "r²SCAN", "starting_structure": "a calculated one from the Materials Project"}, "ground_state": {"method": "r²SCAN", "program": "our DFT code", "energy_above_hull_meV_per_atom": 0, "magnetic_order": "none"}, "notes_on_the_results": {"notes": ["Charges from +1 to −1 were calculated, in a supercell of 56 atoms whose images lie 11.2 Å apart. There, at one mean-value k-point, away from Γ, VASP relaxed 13 defect structures with PBEsol, and then, with r²SCAN, the best at each charge that the defect held. A relaxation stops, often at its first step in the second functional, once it is predicted to gain under 4 meV more in the first or 8 meV in the second, and that gain is counted. One that runs out of steps may have up to 50 meV left. The size correction (after Kumagai and Oba) uses a static permittivity of 16 to 29 by axis. Of three sites it is on the one that is lowest at a charge of +1, by 0.03 and 0.10 eV in PBEsol. Its other charges were started only there, and on another site its levels may differ.", "VASP then ran HSE06 on four of the defect's structures and on the perfect cell, with the atoms held. Those are the states that were stable in r²SCAN or might become so, and the hybrid hasn't tested any other charge. The valence-band top is the perfect cell's highest level, moved by r²SCAN's step from its k-point to the true top, and the gap of 2.3 eV is HSE06's by our DFT code.", "As the Fermi level rises through the gap, the defect's charge seems to go from +1 to −1. (+1/−1) isn't settled: at a charge of 0, the study in r²SCAN, with self-interaction taken out, traps its electron, and the hybrid binds it less than that study does, and by under 0.6 eV if at all, on a structure from that study. Whatever that state's energy, the charges +1 and −1 cross 2.10 eV above the valence-band top and 0.24 eV below the conduction-band bottom, so the donor level is at least that deep. The charge of −1 may not be stable at all, since the state at a charge of 0 may lie lower.", "Counting from the valence-band top, the study from r²SCAN's energies, in the same gap, has (+1/0) at 1.83 eV. That study's energy at a charge of 0 isn't plain r²SCAN's, whose self-interaction tends to spread a carrier. The trapped electron's energy is taken from its orbital, as calculated in the same structure without that carrier. Not all of that study's levels are settled.", "At a charge of +1, it has 6 S at 2.58 Å, where In had 6 S at 2.63 Å. At a charge of −1, it has 6 S at 2.76 to 2.81 Å, where In had 6 S at 2.63 Å.", "With self-interaction taken out, the study in r²SCAN traps an electron 0.50 eV from the conduction-band bottom, at a charge of 0. Methods can differ by half an eV or more on such a carrier, even on one structure.", "These further numbers aren't settled. A state at a charge of 0 isn't counted, since a carrier is bound less than in r²SCAN with its self-interaction taken out. If it is counted, then by HSE06's own states, at +1, 0 and −1, the metastable (+1/0) lies 0.18 eV below the conduction-band bottom.", "No starting structure put a second electron into the first one's distortion, so a state with two may lie lower than any here, which would deepen its level or add one."], "on_the_method": {"known_error": "Twenty donors' levels were 0.13 eV from measured ones on average, but the eight deeper than 0.1 eV were 0.3 off and the worst 1.2."}}, "run_times": {"this_property": ["Our DFT code, r²SCAN single point (14 atoms, 24 k-points): 11 s on 4 vCPUs (Intel Xeon).", "Our DFT code, HSE06 single point with band energies (14 atoms, 36 k-points, bands at 3 k-points): 2.3 min on 16 vCPUs (Intel Xeon).", "Our DFT code, r²SCAN single point with band energies (14 atoms, 60 k-points, bands at 4 k-points): 16 s on 4 vCPUs (Intel Xeon).", "Our DFT code, r²SCAN DFPT Γ-point phonons, permittivity and Born charges with their ground state (14 atoms, 60 k-points, further k-points of its own for the field's response): 54 s on 16 vCPUs (AMD EPYC).", "Our DFT code, r²SCAN DFPT Γ-point phonons with their ground state (14 atoms, 192 k-points): 65 s on 16 vCPUs (AMD EPYC).", "pydefect, finite-size charge corrections, 19 runs: 2 to 3 s each on 4 vCPUs, summing to 44 s.", "Its runs, timed or not, include those on the perfect crystal, and the semilocal search for the defect's structures."]}}